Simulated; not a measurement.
{"formula": "CeSi", "space_group": "Pnma", "property": "relaxed structure and ground state", "method": {"name": "PBE", "program": "dft", "in_general": "The crystal is relaxed with density functional theory in a plane-wave PAW code, using PBE, a GGA functional, with spin. DFT starts from a learned potential's guess (PET-MAD or PET-OMat) where that lies near the starting structure, and from the starting structure too where the guess goes far. A few collinear magnetic orders are tried wherever a moment survives, and the relaxation keeps the starting symmetry unless such an order lowers it. All this is at 0 K, for perfectly ordered crystals, without zero-point energy, spin–orbit coupling, a Hubbard U or long-range dispersion forces."}, "notes": ["Ce's 4f electrons are in the valence. Functionals often place such levels poorly, and we haven't tested PBE on them."], "caution": "Some of these results are doubtful; see the notes after them.", "structure": {"cell": {"a": 8.182, "b": 3.893, "c": 5.858}, "sites": [["Ce", "4c", 0.1806, 0.25, 0.1153], ["Si", "4c", 0.0344, 0.25, 0.6215]], "relaxed_in": "PBE", "starting_structure": "a measured one from the Crystallography Open Database", "before_relaxation": {"space_group": "Pnma", "cell": {"a": 8.3, "b": 3.955, "c": 5.952}, "sites": [["Ce", "4c", 0.1794, 0.25, 0.113], ["Si", "4c", 0.0336, 0.25, 0.6205]]}}, "values": {"volume_Å3_per_atom": 23.32, "density_g_per_cm3": 5.99, "formation_energy_eV_per_atom": -0.652, "band_gap_eV": 0.0, "magnetic_order": "ferromagnetic", "net_spin_moment_μB_per_formula_unit": 0.83, "largest_atomic_spin_moment_μB": 0.65}, "measured": ["Measured at an unlisted temperature: a = 8.300 Å, b = 3.955 Å and c = 5.952 Å (Schobinger-Papamantellos and Buschow, Journal of Magnetism and Magnetic Materials 130, 242, 1994; COD 1528027). The relaxed volume is 4.5% smaller. In the measured cell, the relaxed fractional coordinates put every atom within 0.02 Å of its measured place."], "notes_on_the_results": {"notes": ["Relaxed CeSi: space group Pnma, 8 atoms in the primitive cell, 23.32 Å³ per atom, 5.99 g/cm³", "Neighbours: Ce has 7 Si at 3.04 to 3.21 Å and 8 Ce (4 at 3.70, 2 at 3.79 and 2 at 3.89 Å). Si has 2 Si at 2.48 Å (104° apart) and 7 Ce at 3.04 to 3.21 Å.", "Formation energy: −0.652 eV per atom, from fcc Ce (space group Fm-3m) and Si (space group Fd-3m).", "Magnetism: undecided, since the lowest states are too close to rank with confidence. One has opposed spins and no net moment, and the results here are for another, which is ferromagnetic, with a net moment of 0.83 μB per formula unit (μ₀M = 0.207 T). The moments within atomic spheres, whose radii are about 0.4 of each atom's shortest bond and so grow with it, are Ce 0.65 μB.", "This is the lowest state found from 14 collinear starts. On the structure relaxed from parallel spins, rougher runs with fewer k-points give the states these energies in meV per Ce, by the share of Ce–Ce pairs that are opposed: parallel, 0; half at 3.70 Å, none at 3.79 Å and 2/3 at 5.86 Å, +4.3; all at 3.70 Å, none at 3.79 Å and 2/3 at 5.86 Å (0.5 μB on Ce), +9.2; half at 3.70 Å, half at 3.79 Å and 2/3 at 5.86 Å (0.5 μB on Ce), +9.9. With each relaxed and with the full k-points, the best other state lies 3.8 meV per Ce higher. The list leaves out further states, from +9.9 up.", "Band gap (PBE): none, so it is a metal. The density of states at the Fermi level, averaged over about 0.1 eV, is 2.91 per eV per atom. Its spin polarisation is 58%, in favour of the majority spin."]}, "run_times": {"this_calculation": ["PBE single point, 12 runs (8 atoms): from 7 s (48 k-points, spin-polarised) to 8.4 min (200 k-points, spin-polarised, light settings) on 4 vCPUs, summing to 17 min.", "PBE single point, 9 runs (16 atoms, spin-polarised): from 15 s (96 k-points, light settings) to 1.9 min (240 k-points) on 16 vCPUs, summing to 5.3 min.", "PBE relaxation, 2 runs (spin-polarised): 57 s (8 atoms, 210 k-points, 6 steps) and 4.5 min (16 atoms, 240 k-points, 4 steps) on 16 vCPUs.", "PBE single point with band energies (8 atoms, 480 k-points, bands at 230 k-points, spin-polarised): 44 s on 16 vCPUs (Intel Xeon).", "Together these used 4.2 vCPU-hours."]}}